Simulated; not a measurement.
{"formula": "AlNb(PO4)2(SO4)", "space_group": "Cc", "property": "elastic stiffness", "method": {"name": "r²SCAN, from the stresses under small strains with the atoms relaxed, at 0 K", "program": "dft", "known_error": "In our tests of r²SCAN on semiconductors and insulators without moments, the bulk modulus was typically 6% from the measured one (167 crystals), and the shear modulus 4%, mostly too high (57)."}, "notes": ["The remaining notes are on the crystal's structure and ground state.", "In a wide-gap oxide of Ti, V, Nb, Ta, Mo or W, the gap in r²SCAN is typically 0 to 15% below the measured edge of absorption, by our tests."], "caution": "Some of these results are doubtful; see the notes after them.", "values": {"bulk_modulus_GPa": null, "shear_modulus_GPa": null, "young_modulus_GPa": null, "poisson_ratio": null, "elastically_stable": null, "elastic_constants_GPa": null, "density_g_per_cm3": 2.99}, "structure": {"cell": {"a": 14.722, "b": 8.479, "c": 8.765, "beta": 124.47}, "sites": [["Al", "4a", -0.0026, 0.2478, -0.002], ["Nb", "4a", 0.2176, 0.2592, 0.6487], ["P", "4a", 0.0933, 0.4697, 0.8117], ["P", "4a", 0.4683, 0.4089, 0.8061], ["S", "4a", 0.2544, 0.1172, 0.3186], ["O", "4a", 0.03, 0.3687, 0.8588], ["O", "4a", 0.0249, 0.424, 0.1487], ["O", "4a", 0.0722, 0.1715, 0.4751], ["O", "4a", 0.1521, 0.1809, 0.1623], ["O", "4a", 0.1691, 0.3624, 0.7813], ["O", "4a", 0.1816, 0.4327, 0.4846], ["O", "4a", 0.2637, 0.1347, 0.4945], ["O", "4a", 0.2588, 0.0573, 0.7973], ["O", "4a", 0.3463, 0.1906, 0.3277], ["O", "4a", 0.3689, 0.3286, 0.7967], ["O", "4a", 0.4701, 0.4187, 0.3423], ["O", "4a", 0.4607, 0.3735, 0.6314]], "relaxed_in": "r²SCAN", "starting_structure": "a calculated one from the Materials Project"}, "ground_state": {"method": "r²SCAN", "program": "dft", "energy_above_hull_meV_per_atom": 20, "magnetic_order": "none"}, "notes_on_the_results": {"notes": ["A strain of about 1% moves atoms by up to 0.17 Å, too far for the stresses to be taken as linear in it, so there are no reliable elastic constants. The crystal is very soft along that motion, or unstable. Atoms of the site O1, counting that element's sites in the structure's order, move furthest, one of them roughly along [1−20], under the strain ε₂ = −1%, ε₄ = +1.5% (x along a and y in the plane of a and b).", "A linear fit to the stresses all the same gives, in GPa, C₁₁ = 172, C₁₂ = 50.6, C₁₃ = 58.1, C₂₂ = 166, C₂₃ = 62.0, C₃₃ = 72.0, C₄₄ = 54.3, C₅₅ = 56.0, C₆₆ = 60.7, C₁₅ = −8.4, C₂₅ = −14.1, C₃₅ = −14.6, C₄₆ = −9.6 (atoms relaxed under strains of about 1%, x along a and y in the plane of a and b). Hill's mean of those gives a bulk modulus of 74.8 GPa and a shear modulus of 44.1 GPa. These numbers may be far off, and don't count as results."]}, "run_times": {"this_property": ["r²SCAN relaxation in a fixed cell for the elastic constants, 8 runs (34 atoms, 48 k-points): from 43 s (7 steps) to 2.7 min (17 steps) on 16 vCPUs (AMD EPYC), summing to 9.9 min."]}}